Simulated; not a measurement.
{"material": "amorphous Ge₃₅Sb₁₃Se₅₂", "family": "infrared chalcogenide glasses", "design": {"base": "Se", "second": "Ge", "second_percent": 35, "third": "Sb", "third_percent": 13, "fourth": null, "fourth_percent": 0}, "nominal_atomic_percent": {"Ge": 35.0, "Sb": 13.0, "Se": 52.0}, "method": "One cell of this glass, which learned potentials quenched from the melt and DFT then relaxed. One cell's values scatter about the glass's. The melts were cooled under a load, which was chosen to bring six trial glasses near their measured densities. So fast a quench leaves more disorder than a real glass has, and the composition may really crystallise or unmix. VASP then calculated the cells in r²SCAN+rVV10 at one k-point, without spin. A cell counts as relaxed if no force is over 0.15 eV/Å. A learned potential proposes how the ions follow a strain or a field, and directions in which it slides are pinned. That can leave one cell's modulus a fifth too high. The moduli are Voigt's averages, an upper bound. Neighbours are counted within 0.4 Å of the sum of their covalent radii but not across four-membered rings, and their means are over the atoms. The mean bond length averages each kind of bond's median. The formation energy is from the elements' crystals and molecules, whose runs had their own cutoff and k-meshes, with no correction. The electrons' responses are plain r²SCAN's. The spectrum is of independent electrons on a finer mesh, with the empty bands raised by HSE06's shift. Tauc's line is fitted where α is 100,000 to 400,000 per cm. The index is at 1550 nm, from that spectrum alone. The index leaves out the defects' absorption, below the Tauc gap or under 0.25 eV in r²SCAN. A nearly gapless cell's index can be a fifth from the others'.", "check_against_measurements": {"summary": "Against measurements on chalcogenide films and glasses, this method's mean error, and its root-mean-square error in a change, were: density 3% low and 4% (32 cases, and 1 with no value); Young's modulus 14% low and 20% (32 cases); index 7% high and 11% (18 cases); dielectric constant κ 4% high and 24% (8 cases, and 2 with no value); Tauc gap 22% low and 29% (27 cases). Over amorphous materials of all sorts, they were 1% high and 2% for 50 bond lengths, and 1% high and 13% for 53 coordination numbers. Between like materials the Tauc gap did no better than predicting no change. There were too few cases to judge dielectric constant κ. No formation energy or thermal conductivity was compared.", "properties": {"density": {"bar": "met", "least_change_taken_as_resolved": "10%"}, "Young's modulus": {"bar": "missed, with an error in a change of 20%, against a bar of 13% and 44% for predicting no change", "least_change_taken_as_resolved": "22%"}, "refractive index": {"bar": "missed, with an error in a change of 11%, against a bar of 3.5% and 22% for predicting no change", "least_change_taken_as_resolved": "13%"}, "mean bond length": {"bar": "missed, with an error in a change of 2.7% among films, against a bar of 2% and 22% for predicting no change", "least_change_taken_as_resolved": "4%"}, "mean coordination number": {"bar": "missed, with an error in a change of 13% (15% among films), against a bar of 10% and 69% for predicting no change", "least_change_taken_as_resolved": "17%"}}, "failed": {"Tauc gap, between like materials": "an error in a change of 29%, against a bar of 9% and 24% for predicting no change"}}, "atoms_in_the_cell": {"Ge": 36, "Sb": 14, "Se": 54}, "density_g_per_cm3": 4.946, "youngs_modulus_gpa": 29.249, "mean_coordination": 2.885, "mean_bond_length_angstrom": 2.535, "formation_energy_ev_per_atom": -0.141, "static_dielectric_constant": 24.404, "refractive_index": 3.375, "tauc_gap_ev": 1.27, "bulk_modulus_gpa": 19.915, "shear_modulus_gpa": 11.651, "electronic_dielectric_constant": 10.634, "hse06_gap_between_levels_at_gamma_ev": 1.384, "failures": [], "structure_from_the_learned_potential": {"cubic_cell_side_angstrom": 14.203, "positions_angstrom": {"Ge": [[3.679, 1.066, 11.323], [0.393, 10.723, 1.073], [9.407, 2.386, 6.73], [2.671, 4.179, 14.087], [12.317, 7.789, 4.287], [3.831, 13.299, 3.362], [10.142, 8.474, 12.671], [3.962, 4.256, 5.557], [13.508, 4.487, 11.975], [0.76, 6.696, 8.272], [2.191, 12.751, 12.102], [12.74, 6.842, 12.239], [5.414, 12.003, 10.746], [13.098, 3.429, 0.016], [12.048, 0.261, 12.471], [10.856, 4.467, 6.928], [1.721, 13.927, 8.415], [2.588, 0.475, 4.975], [5.26, 4.64, 11.536], [7.078, 9.87, 7.086], [13.354, 13.922, 3.486], [4.548, 5.927, 2.299], [6.178, 11.668, 0.597], [2.857, 10.966, 3.583], [9.703, 8.005, 6.834], [4.23, 7.319, 7.403], [3.856, 12.596, 14.11], [7.909, 13.345, 1.365], [1.927, 6.987, 4.801], [11.428, 2.569, 1.615], [2.781, 9.978, 9.336], [12.815, 8.821, 0.987], [8.209, 4.276, 9.594], [5.083, 12.657, 6.644], [1.673, 2.683, 1.781], [12.983, 10.635, 11.865]], "Sb": [[6.916, 5.733, 7.732], [7.448, 8.467, 12.813], [12.834, 13.454, 9.158], [7.942, 8.145, 8.964], [7.318, 1.724, 9.363], [11.581, 14.014, 1.359], [8.055, 8.337, 1.48], [3.312, 6.643, 11.055], [12.535, 4.035, 3.642], [9.494, 12.683, 6.469], [7.94, 3.079, 3.454], [12.905, 10.83, 5.863], [7.802, 2.152, 13.728], [12.372, 3.013, 10.02]], "Se": [[1.685, 4.29, 11.776], [4.858, 3.308, 13.49], [13.961, 0.923, 10.938], [3.537, 1.98, 6.496], [0.316, 7.963, 3.355], [3.432, 10.623, 11.718], [7.511, 12.033, 8.086], [10.907, 6.482, 13.749], [1.839, 8.398, 6.75], [4.095, 7.532, 3.994], [7.003, 2.18, 6.798], [0.204, 1.446, 0.152], [4.434, 3.707, 3.114], [1.039, 8.319, 10.124], [6.908, 6.028, 1.914], [10.447, 5.111, 9.298], [5.987, 13.431, 4.329], [1.509, 4.768, 5.328], [3.539, 0.303, 1.342], [2.786, 10.347, 1.138], [9.126, 14.109, 13.618], [4.029, 13.751, 9.305], [5.568, 13.992, 12.358], [11.481, 8.239, 10.674], [7.654, 5.059, 11.777], [4.912, 10.136, 6.247], [9.898, 1.722, 4.455], [11.213, 10.346, 13.809], [4.999, 2.92, 9.814], [4.914, 8.35, 9.623], [0.476, 1.531, 4.285], [8.89, 5.736, 5.945], [0.66, 11.859, 9.536], [6.735, 1.272, 1.853], [6.194, 9.961, 2.242], [2.16, 12.708, 6.299], [9.338, 3.716, 1.202], [0.146, 8.176, 13.339], [0.106, 12.299, 13.456], [10.554, 2.151, 11.631], [0.019, 4.8, 1.727], [10.03, 0.5, 8.113], [11.492, 9.956, 3.789], [3.188, 6.496, 0.445], [12.38, 13.37, 5.602], [12.126, 7.65, 6.674], [9.663, 12.768, 2.805], [7.441, 11.063, 12.852], [11.061, 11.013, 7.754], [10.981, 6.138, 3.245], [0.466, 11.875, 3.257], [2.981, 5.465, 8.72], [11.248, 12.526, 11.019], [8.613, 9.507, 5.276]]}}, "structure_relaxed_by_dft": {"cubic_cell_side_angstrom": 14.231, "positions_angstrom": {"Ge": [[3.676, 1.178, 11.423], [0.364, 10.735, 1.091], [9.526, 2.285, 6.728], [2.744, 4.347, 0.03], [12.262, 7.705, 4.248], [3.744, 13.231, 3.523], [10.167, 8.551, 12.67], [3.966, 4.291, 5.571], [13.632, 4.573, 11.92], [0.824, 6.554, 8.259], [2.232, 12.877, 12.281], [12.814, 6.925, 12.184], [5.315, 12.047, 10.718], [13.209, 3.419, 14.11], [12.095, 0.392, 12.325], [10.906, 4.424, 7.0], [1.621, 14.033, 8.512], [2.488, 0.467, 5.049], [5.308, 4.675, 11.616], [7.116, 9.743, 7.22], [13.267, 14.085, 3.338], [4.791, 6.039, 2.319], [6.171, 11.791, 0.629], [2.719, 10.927, 3.733], [9.748, 7.846, 7.071], [4.341, 7.44, 7.377], [3.787, 12.504, 0.067], [7.833, 13.5, 1.479], [1.929, 6.976, 4.719], [11.285, 2.619, 1.209], [2.411, 10.205, 9.281], [12.841, 8.789, 0.925], [8.321, 4.261, 9.721], [4.923, 12.479, 6.836], [1.633, 2.966, 1.935], [13.035, 10.703, 11.906]], "Sb": [[6.898, 5.408, 7.739], [7.458, 8.556, 12.903], [12.574, 13.277, 8.868], [7.59, 7.931, 9.164], [7.695, 1.724, 10.319], [11.407, 14.092, 1.011], [8.146, 8.564, 1.542], [3.373, 6.633, 11.083], [12.287, 3.9, 3.447], [9.477, 12.462, 6.49], [7.858, 2.941, 3.745], [13.094, 10.837, 5.551], [7.652, 2.093, 13.418], [12.722, 3.061, 9.876]], "Se": [[1.818, 4.359, 11.921], [4.894, 3.375, 13.603], [14.017, 0.904, 10.841], [3.63, 1.991, 6.452], [0.272, 8.016, 3.355], [3.273, 10.696, 11.688], [7.628, 11.865, 8.263], [10.988, 6.544, 13.702], [1.913, 8.286, 6.741], [4.096, 7.623, 3.958], [7.179, 2.142, 6.257], [0.469, 1.585, 0.166], [4.685, 3.8, 3.146], [0.927, 8.291, 10.032], [7.162, 6.248, 2.192], [10.529, 5.147, 9.348], [5.848, 13.217, 4.619], [1.508, 4.73, 5.109], [3.462, 0.175, 1.474], [2.777, 10.372, 1.222], [9.077, 14.099, 13.653], [3.915, 13.914, 9.393], [5.556, 14.011, 12.357], [11.514, 8.343, 10.666], [7.634, 5.318, 11.822], [4.962, 9.945, 6.264], [10.236, 1.887, 4.415], [11.24, 10.418, 13.833], [5.314, 2.873, 9.962], [4.978, 8.457, 9.664], [0.399, 1.549, 4.436], [8.893, 5.663, 6.013], [0.624, 11.997, 9.715], [6.642, 1.239, 2.135], [6.143, 10.017, 2.234], [2.184, 12.681, 6.44], [9.237, 3.651, 0.7], [0.195, 8.264, 13.299], [0.086, 12.362, 13.55], [10.758, 2.269, 11.361], [14.121, 4.905, 1.58], [9.942, 0.3, 8.119], [11.452, 9.882, 3.714], [3.455, 6.65, 0.446], [12.287, 13.284, 5.445], [12.185, 7.57, 6.603], [9.653, 12.878, 2.796], [7.314, 11.145, 12.818], [11.365, 11.022, 7.775], [10.858, 6.117, 3.164], [0.387, 11.97, 3.249], [3.071, 5.422, 8.797], [11.26, 12.584, 11.03], [8.709, 9.428, 5.466]]}}, "run_times": ["melt and quench on a learned NEP in LAMMPS, and an anneal on PET-MAD-S 1.6, 6 runs (96 to 104 atoms): 746 to 789 s each on 4 vCPUs (Intel Xeon).", "r²SCAN+rVV10 relaxation in VASP, 6 runs (96 to 104 atoms): 396 to 1,224 s each on 16 vCPUs (AMD EPYC, Intel Xeon).", "r²SCAN response to a field in VASP, 4 runs (96 to 104 atoms): 1,683 to 3,774 s each on 16 vCPUs (AMD EPYC, Intel Xeon).", "r²SCAN+rVV10 force constants in VASP, 4 runs (96 to 104 atoms): 592 to 822 s each on 16 vCPUs (AMD EPYC, Intel Xeon).", "r²SCAN+rVV10 elastic constants in VASP, 6 runs (96 to 104 atoms): 648 to 1,102 s each on 16 vCPUs (AMD EPYC, Intel Xeon).", "HSE06 levels in VASP, 4 runs (96 to 104 atoms): 113 to 260 s each on 16 vCPUs (AMD EPYC, Intel Xeon).", "r²SCAN optical spectrum in VASP, 4 runs (96 to 104 atoms): 473 to 712 s each on 16 vCPUs (AMD EPYC, Intel Xeon)."]}